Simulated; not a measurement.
{"formula": "Cu3Sn", "space_group": "Pmmn", "property": "dilute substitutional solute", "of": {"solute": "Bi"}, "method": {"name": "r²SCAN supercell, relaxed in a fixed cell and corrected for its strain", "program": "dft", "known_error": "In pure non-magnetic metals, plain r²SCAN missed 22 measured heats of solution by 0.13 eV on average and up to 0.5, 32 changes of volume by 0.6 Å³ and up to 3.8, with transition metals' the worst, and 18 bindings with a vacancy by 0.07 eV and up to 0.2, and all three heats at saturation were 0.3 to 0.7 eV too high; no compound was checked."}, "notes": ["One atom of Bi took the place of one of Sn or Cu in a supercell of 64 atoms that repeats every 10.2 Å, and the atoms were relaxed in the fixed cell. Each of three unlike sites was calculated.", "An element's sites are numbered in the order in which the structure lists them.", "The values leave out spin–orbit coupling.", "The remaining notes are on the crystal's structure and ground state.", "r²SCAN puts grey tin, the reference for Sn, about 0.1 eV per atom too far below white tin, the metal (against the real difference in Mehl et al., arXiv:2010.07168). So a metal's formation energy can be about 0.1 eV too high for each Sn atom, as our fit to measured intermetallics also finds, with a wide scatter. That changes its energy above the hull only where elemental Sn is a competing phase."], "caution": "The crystal's structure or ground state is in some doubt; see the notes after the results.", "values": {"replaces": "Sn", "heat_of_solution_from_its_element_eV": 0.89, "chemical_potential_of_the_replaced_atom_for_that_heat_from_its_element_eV": 0.0, "heat_of_solution_at_saturation_eV": 0.89, "change_of_volume_Å3_per_solute_atom": 6.7}, "structure": {"origin_choice": 2, "cell": {"a": 4.288, "b": 5.46, "c": 4.792}, "sites": [["Cu", "2a", 0.25, 0.25, 0.201], ["Cu", "4e", 0.25, 0.503, 0.6553], ["Sn", "2b", 0.25, 0.75, 0.1578]], "relaxed_in": "r²SCAN", "starting_structure": "a calculated one from the Materials Project"}, "ground_state": {"method": "r²SCAN", "program": "dft", "energy_above_hull_meV_per_atom": 32, "magnetic_order": "none"}, "notes_on_the_results": {"notes": ["Its heat of solution on Sn is 0.89 eV, counted from rhombohedral Bi (space group R-3m). By these energies the host lies above a mixture of other phases, and so can't grow in equilibrium. The conditions that those would set stand in for its growth, with a chemical potential, counted from the element at 0 K, of 0.00 eV for Sn. The heat would be 2.59 eV on Cu1 and 2.60 eV on Cu2. None of the compounds of Bi that were calculated would form first in that growth, so the heat at saturation is the same. The higher the heat at saturation, the less dissolves. The host lies 32 meV per atom above its competing phases of other formulas, and is taken as level with them for the chemical potentials, which is a convention: setting them by the host and some of those phases could move a heat by many times that much.", "With the Bi on Sn, relaxing moves the nearest atoms: 12 Cu by 0.08 Å outwards on average. The Bi stays on the site, and as nearest neighbours has 12 Cu at 2.78 to 2.86 Å. By the cell's stress and the host's bulk modulus, each atom of Bi would swell the crystal by 6.7 Å³, or 48% of a mean atom's volume. For the fixed cell's strain, 0.01 eV has been taken off its energy there. This state has no moments, and no run started with one on the solute.", "On Cu1 the Bi would change the volume by +24.1 Å³, and has 8 Cu at 2.69 to 3.09 Å and 4 Sn at 2.99 to 3.05 Å. On Cu2 it would change the volume by +23.1 Å³, and has 8 Cu at 2.71 to 2.99 Å and 4 Sn at 2.99 to 3.08 Å.", "No site between the atoms was calculated. Each cell was relaxed again after the Bi had been pushed 0.3 Å off its place, so that no symmetry could hold it. That gained no more than 0.02 eV. A lower form may still have been missed. Zero-point motion and the entropy of vibrations are left out.", "The remaining notes are on the crystal's structure and ground state.", "Another structure of this formula, one from the Materials Project in space group P6_3/mmc, lies 5 meV per atom below the crystal."]}, "run_times": {"this_property": ["Choice of a supercell: 2 s on 16 vCPUs (Intel Xeon).", "r²SCAN single point (8 atoms, 1,512 k-points): 27 s on 4 vCPUs (Intel Xeon 6975P-C).", "r²SCAN single point, 8 runs: from 12 s (8 atoms, 1,512 k-points) to 4.9 min (64 atoms, 189 k-points) on 16 vCPUs (AMD EPYC), summing to 17 min.", "r²SCAN relaxation in a fixed cell, 9 runs (64 atoms, 3×3×3 k-mesh): from 52 s (4 steps) to 2.4 min (5 steps) on 16 vCPUs (AMD EPYC), summing to 13 min.", "Together these used 8.1 vCPU-hours.", "Its runs, timed or not, include those on the perfect crystal, but not any shared ones behind its elements' energies and its competing phases."]}}